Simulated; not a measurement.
{"subject": "Segregation of Ta in place of Si to the (113) twin boundary of TiSi2 (C54)", "series": ["Guests in place of Si at the (113) twin boundary of TiSi2 (C54), in which the guest changes", "Ta in place of Si at the grain boundaries of TiSi2 (C54), in which the boundary changes"], "method": "Plane-wave PAW r²SCAN, at a cutoff of 360 eV, with no spin–orbit coupling, zero-point energy or entropy. The periodic cell has 144 sites and one guest for every 0.72 nm² of the boundary, 8.3 Å from its images. Its size is fixed, and its second boundary, whose atoms are held, is 14.3 Å away. The learned potential PET-MAD proposed forms at the boundary from 69 starts. r²SCAN relaxed 7 of those forms, mostly the likeliest to be lowest. The perfect crystal, in a cell of 96 sites, was searched likewise. Throughout, the perfect crystal included, the guest replaces one Si atom. It may prefer another sort of site, which isn't compared here. A guest beside a vacancy wasn't tried, and a large one may lie lower there. Relaxations ran to 0.015 eV/Å, looser than the program's default, on 5 k-points with a Gaussian smearing of 0.25 eV. Each energy is a single point on 28 k-points, at a smearing of 0.15 eV, with a search for lower electronic states, extrapolated to no smearing. In those the program solves a few k-points and interpolates to the rest, which isn't its default, and the search's trials take a coarser mesh. The other cells' meshes are about as dense. The other methods are such single points on r²SCAN's lowest structures, scaled to their own volume of TiSi2: PBEsol (330 eV, lengths × 0.996) and RPBE (330 eV, lengths × 1.0114). Neighbours are an element's atoms up to 1.25 times as far as its nearest. A segregation energy is a form's energy less that of the guest's lowest form in the perfect crystal, so a negative one means that the boundary binds it. Whether the guest would dissolve or precipitate isn't tested.", "known_errors": "In our tests on 6 cases in conducting compounds, twice the area moved the lowest segregation energy by 0.03 eV on average (3% of the mean size, and at most 0.05 eV), and the change in the work of separation by 0.02 eV on average (2% of the mean size, and at most 0.03 eV). Harder searches on other potentials found a form over 0.05 eV lower, in the bulk or at the boundary, in 1 of 20 random cases, and on the faces in 1 of 20. The wider cells were of NiAl, RuAl and TiN, the searches were in those, ZrN and TaN, and neither had a silicide or an antisite.", "lab_check": "Too few measurements could be compared to pass or fail our segregation energies in conducting compounds. Against the only one, a loosely measured free energy in NiAl, r²SCAN bound the guest too strongly, by 438% of the measured size.", "clean_boundary": {"method": "r²SCAN", "crystal": "C54", "disorientation_deg": 68.98, "energy_J_m2": 1.369, "excess_volume_A": 0.21, "work_of_separation_J_m2": 2.84, "roomiest_hole_radius_A": 2.13, "roomiest_hole_radius_in_the_bulk_A": 1.74, "repeat_in_coincidence_cells": 1, "found_by": "A search of 7,218 trials on interatomic potentials, ranked by the learned PET-MAD, varied the grains' slide, the boundary's number of atoms and its repeat, at the crystal's composition. r²SCAN relaxed the lowest candidates, and this is the lowest of those that ended soundly, or the simplest that ties with it. Another form lies within 3% of its energy."}, "in_the_perfect_crystal": [{"form": "in place of Si", "r²SCAN": {"site_without_the_guest": {"neighbours": "5 Si at a mean 2.66 Å and 5 Ti at a mean 2.67 Å", "Voronoi_volume_A3": 13.9}, "guest_to_neighbours_A": {"Ti": [2.62, 2.62, 2.73, 2.84, 2.85], "Si": [2.64, 2.64, 2.71, 2.72, 2.78, 3.02, 3.03, 3.24, 3.24]}, "guest_Voronoi_volume_A3": 14.5, "largest_move_of_the_host_A": 0.12, "guest_Bader_charge_e": 0.4}}], "at_the_boundary": [{"form": "in place of Si, 0.7 Å from the plane (the roomiest site)", "such_places_per_nm2": 2.79, "r²SCAN": {"site_without_the_guest": {"neighbours": "7 Si at a mean 2.86 Å and 5 Ti at a mean 2.83 Å", "Voronoi_volume_A3": 15.9}, "guest_off_that_site_A": 0.63, "guest_to_neighbours_A": {"Si": [2.65, 2.67, 2.73, 2.74, 2.75, 2.83, 2.86, 2.98], "Ti": [2.78, 2.86, 2.88, 3.05, 3.08]}, "guest_Voronoi_volume_A3": 15.7, "largest_move_of_the_host_A": 0.24, "guest_Bader_charge_e": 0.67, "segregation_energy_eV": -2.02}}, {"form": "in place of Si, 0.5 Å from the plane", "such_places_per_nm2": 2.79, "r²SCAN": {"site_without_the_guest": {"neighbours": "5 Si at a mean 2.52 Å and 4 Ti at a mean 2.71 Å", "Voronoi_volume_A3": 13.6}, "guest_off_that_site_A": 1.35, "guest_to_neighbours_A": {"Si": [2.49, 2.6, 2.67, 2.69, 2.78, 2.82], "Ti": [2.86, 2.87, 3.11, 3.23, 3.53]}, "guest_Voronoi_volume_A3": 16.6, "largest_move_of_the_host_A": 1.7, "guest_Bader_charge_e": 0.74, "segregation_energy_eV": -1.86}}, {"form": "in place of Si, 0.5 Å from the plane", "such_places_per_nm2": 2.79, "r²SCAN": {"site_without_the_guest": {"neighbours": "4 Ti at a mean 2.56 Å and 6 Si at a mean 2.77 Å", "Voronoi_volume_A3": 14.4}, "guest_to_neighbours_A": {"Si": [2.56, 2.62, 2.62, 2.69, 2.8, 2.85, 3.02, 3.12], "Ti": [2.6, 2.61, 2.79, 2.88]}, "guest_Voronoi_volume_A3": 14.8, "largest_move_of_the_host_A": 0.24, "guest_Bader_charge_e": 0.4, "segregation_energy_eV": -1.16}}, {"form": "in place of Si, 2.0 Å from the plane", "such_places_per_nm2": 2.79, "r²SCAN": {"site_without_the_guest": {"neighbours": "5 Si at a mean 2.54 Å and 4 Ti at a mean 2.68 Å", "Voronoi_volume_A3": 13.6}, "guest_off_that_site_A": 1.02, "guest_to_neighbours_A": {"Ti": [2.55, 2.58], "Si": [2.61, 2.64, 2.64, 2.65, 2.65, 2.7]}, "guest_Voronoi_volume_A3": 15.5, "largest_move_of_the_host_A": 1.6, "guest_Bader_charge_e": 0.57, "segregation_energy_eV": -1.1}}, {"form": "in place of Si, 2.1 Å from the plane", "such_places_per_nm2": 2.79, "r²SCAN": {"site_without_the_guest": {"neighbours": "7 Si at a mean 2.74 Å and 5 Ti at a mean 2.70 Å", "Voronoi_volume_A3": 13.8}, "guest_off_that_site_A": 0.36, "guest_to_neighbours_A": {"Si": [2.64, 2.68, 2.69, 2.74, 2.81, 2.82, 2.82], "Ti": [2.69, 2.7, 2.83, 2.93, 2.96]}, "guest_Voronoi_volume_A3": 15.1, "largest_move_of_the_host_A": 0.57, "guest_Bader_charge_e": 0.49, "segregation_energy_eV": -0.82}}, {"form": "in place of Si, 2.1 Å from the plane", "such_places_per_nm2": 2.79, "r²SCAN": {"site_without_the_guest": {"neighbours": "5 Ti at a mean 2.66 Å and 6 Si at a mean 2.82 Å", "Voronoi_volume_A3": 14.6}, "guest_to_neighbours_A": {"Ti": [2.63, 2.71, 2.76, 2.79, 2.89], "Si": [2.65, 2.67, 2.72, 2.72, 2.79, 2.87, 3.1, 3.15]}, "guest_Voronoi_volume_A3": 14.8, "largest_move_of_the_host_A": 0.31, "guest_Bader_charge_e": 0.47, "segregation_energy_eV": -0.57}}, {"form": "in place of Si, 1.6 Å from the plane (the tightest site)", "such_places_per_nm2": 2.79, "r²SCAN": {"site_without_the_guest": {"neighbours": "5 Si at a mean 2.67 Å and 5 Ti at a mean 2.57 Å", "Voronoi_volume_A3": 13.5}, "guest_off_that_site_A": 1.04, "guest_to_neighbours_A": {"Si": [2.49, 2.52, 2.64, 2.64, 2.66], "Ti": [2.54, 2.58, 2.89, 3.11]}, "guest_Voronoi_volume_A3": 15.0, "largest_move_of_the_host_A": 1.14, "guest_Bader_charge_e": 0.14, "segregation_energy_eV": 0.16}}], "lowest_form": {"segregation_energy_eV": {"r²SCAN": -2.02, "PBEsol": -1.97, "RPBE": -1.85}, "agreement": "The methods agree on the sign. In r²SCAN, PBEsol and RPBE the boundary binds the guest. They span 0.17 eV, or 8% of the largest."}, "cohesion": {"method": "The cell is parted at a weak cut, though not the weakest, by 13 Å of vacuum, with a dipole correction, and relaxed. The change in the work of separation is the guest's energy on the faces less that in its lowest form at the boundary (Rice and Wang's measure), so a positive one strengthens it and a negative one embrittles it. This is ideal brittle parting, with no plasticity, and it matters only as far as the guest gathers there. r²SCAN relaxed 2 of the potential's forms on the faces.", "lab_check": "Too few measurements could be compared to pass or fail our changes to cohesion in conducting compounds. r²SCAN had the right sign for 0 of 2 guests that mechanical tests find to strengthen NiAl's boundaries, or for 2 of 2 with the guest left where the cut finds it. No other compound was checked.", "doubts": ["Some of these results are doubtful; see the notes after them."], "with_the_guest_in_its_lowest_form_on_or_just_under_either_face": {"form": "in place of Si, 0.7 Å beneath the outermost plane of a face that ends in Si, though open to the vacuum", "r²SCAN": {"site_without_the_guest": {"neighbours": "6 Si at a mean 2.68 Å and 4 Ti at a mean 2.72 Å", "Voronoi_volume_A3": 15.5}, "guest_off_that_site_A": 1.26, "guest_to_neighbours_A": {"Si": [2.61, 2.67, 2.67, 2.76, 2.76, 2.77], "Ti": [2.71, 3.24, 3.35]}, "largest_move_of_the_host_A": 1.42, "guest_Bader_charge_e": 0.81, "change_in_work_function_eV": -0.28, "segregation_energy_eV": -2.22}, "at_this_coverage": {"r²SCAN": {"J_m2": -0.04, "percent_of_the_clean_work": -1.6}}}, "with_the_guest_left_where_that_cut_finds_it": {"form": "in place of Si, 0.5 Å beneath the outermost plane of a face that ends in Si, though open to the vacuum", "r²SCAN": {"site_without_the_guest": {"neighbours": "4 Si at a mean 2.61 Å and 3 Ti at a mean 2.69 Å"}, "guest_off_that_site_A": 0.39, "guest_to_neighbours_A": {"Si": [2.57, 2.63, 2.68, 2.81, 2.89, 3.14], "Ti": [2.68, 2.71, 3.14]}, "largest_move_of_the_host_A": 0.41, "guest_Bader_charge_e": 0.6, "change_in_work_function_eV": -0.04, "segregation_energy_eV": -1.02}, "change_in_work_of_separation_eV_per_guest": {"r²SCAN": 1.0, "PBEsol": 1.04, "RPBE": 0.96}, "at_this_coverage": {"r²SCAN": {"J_m2": 0.22, "percent_of_the_clean_work": 7.9}}, "agreement": "The methods agree on the sign. In r²SCAN, PBEsol and RPBE it raises the work of this parting, which isn't the easiest. They span 0.08 eV, or 8% of the largest."}, "notes_on_the_results": {"doubts": ["So its faces are metastable, and the value of a guest that disturbs them is unsure by up to about 0.5 eV."]}}, "structure": {"about": "The lowest form at the boundary, relaxed in r²SCAN, in Å, from the guest outwards. The boundary is normal to z.", "cell": [[9.515, 0.0, 0.0], [3.6, 7.522, 0.0], [0.0, 0.0, 28.52]], "atoms": "Ta 0.00 0.00 0.00; Si -0.05 -1.66 2.06; Si -2.21 -0.86 -1.22; Si 1.18 -2.46 0.03; Si 2.34 -0.69 -1.25; Si 2.15 1.71 -0.10; Ti 0.03 -1.81 -2.11; Si -2.29 1.65 -0.11; Si 0.00 0.61 -2.79; Ti -2.49 -0.56 1.29; Ti 2.52 -0.56 1.27; Si -0.05 2.67 1.31; Ti -0.02 2.77 -1.27; Ti -0.02 0.67 3.01; Ti -1.20 -3.33 0.51; Si -2.29 1.68 -2.40; Si 2.34 1.80 2.29; Si -2.45 1.80 2.29; Si 2.51 1.68 -2.39; Si -3.59 -2.58 0.11; Ti 2.37 -0.54 -3.72; Ti -2.43 -0.54 -3.70; Si -2.36 -0.54 3.79; Si 2.39 -0.53 3.79; Si -2.29 -2.96 -2.57; Si 2.48 -2.91 -2.57; Si 2.33 -2.86 2.77; Si -2.43 -2.89 2.75; Si 4.74 0.67 0.24; Si -0.06 -1.61 4.55; Si -0.01 -1.63 -4.57; Ti 1.15 2.40 -4.30; Si -1.23 3.61 -3.44; Ti -1.16 3.54 3.56; Si 1.20 2.40 4.40; Si -1.18 1.23 -5.06; Ti -4.78 -1.66 -1.93; Si -1.24 1.29 5.13; Si -4.76 -1.75 2.09; Ti 4.73 0.65 2.95; Si 4.76 0.65 -2.92; Ti 4.75 2.82 -1.27; Si 4.76 2.88 1.37; Si 1.11 0.18 -5.85; Ti 1.16 0.15 5.91; Si 3.52 3.57 -3.51; Si -3.58 2.39 4.40; Ti 3.59 3.58 3.56; Si 2.31 -2.75 -5.22; Si 3.58 1.25 -5.08; Si 3.52 1.29 5.11; Si -2.45 -2.75 -5.21; Ti 2.34 -2.77 5.32; Ti -2.41 -2.77 5.32; Si -4.75 -1.65 -4.49; Si -4.82 -1.64 4.56; Ti -1.25 -0.99 -6.64; Si -1.19 -1.01 6.70; Si -3.64 0.16 -5.84; Ti -3.60 0.14 5.91; Ti -6.00 -3.41 0.58; Ti -1.21 3.61 -6.01; Si -1.18 3.60 6.12; Si 1.19 2.48 -6.84; Si 1.14 2.50 6.89; Ti 3.52 -0.99 -6.62; Si 3.57 -1.01 6.70; Ti 5.91 2.44 -4.32; Si 1.16 -2.13 -7.40; Si -1.26 1.37 -7.58; Si 1.12 -2.13 7.44; Ti -1.21 1.34 7.66; Ti 3.55 3.61 -6.05; Si 3.58 3.60 6.12; Si -3.57 2.47 -6.85; Ti 1.13 0.22 -8.39; Si 3.49 1.36 -7.60; Si -3.59 -2.15 -7.39; Si 1.20 0.18 8.45; Ti 3.55 1.34 7.65; Si -3.64 -2.13 7.45; Si -1.29 -3.24 -8.17; Ti -1.24 -3.27 8.26; Ti -3.62 0.21 -8.39; Si -3.56 0.18 8.45; Si -1.22 -0.92 -9.18; Si -1.26 -0.90 9.21; Si 5.90 2.50 6.89; Ti -0.04 3.12 -8.97; Si 0.01 3.09 9.07; Si 3.54 -0.93 -9.17; Si 3.50 -0.90 9.21; Si 1.11 -2.03 -9.89; Si 2.35 1.98 -9.75; Si -2.40 1.98 -9.74; Si 2.32 1.99 9.78; Ti 1.17 -2.09 9.98; Si -2.44 1.99 9.78; Si -0.10 0.89 -10.52; Ti 4.71 3.12 -8.96; Ti -0.03 0.88 10.59; Si -6.04 -3.25 -8.16; Si 4.77 3.09 9.07; Ti -5.99 -3.27 8.26; Si -3.65 -2.03 -9.89; Ti -3.59 -2.09 9.98; Ti -1.29 -3.19 -10.71; Si -1.22 -3.28 10.83; Si 4.66 0.89 -10.51; Ti 2.31 -0.29 -11.34; Ti -2.44 -0.29 -11.34; Si 2.32 -0.28 11.37; Ti 4.72 0.88 10.59; Si -2.44 -0.28 11.38; Si -0.05 3.25 -11.50; Si -0.19 -1.35 11.87; Si -0.03 -1.42 -11.99; Si -0.14 3.29 11.73; Si 2.30 2.07 -12.25; Si -2.46 2.07 -12.24; Ti -6.05 -3.19 -10.70; Ti 2.37 2.05 12.31; Ti -2.39 2.05 12.31; Si -5.97 -3.28 10.83; Si 4.70 3.25 -11.50; Si -4.95 -1.35 11.87; Si -4.79 -1.42 -11.99; Si 4.62 3.29 11.73; Si -0.04 1.09 13.01; Ti -0.14 0.94 -13.05; Si 2.28 -2.47 -12.87; Si -2.48 -2.47 -12.87; Ti 2.33 -2.42 13.01; Ti -2.43 -2.42 13.01; Ti 4.62 0.94 -13.05; Si 4.72 1.09 13.01; Ti -0.09 -3.73 -13.68; Si 0.02 -1.31 14.14; Si 2.34 -0.22 -14.02; Si -2.42 -0.22 -14.02; Si 1.10 2.90 -14.21; Si -4.74 -1.31 14.14; Ti -4.85 -3.73 -13.68; Si 5.86 2.90 -14.21"}, "run_times": ["relaxations with the learned potential PET-MAD, which propose the guest's sites, 3 runs (96 to 144 atoms): 95 to 647 s each on 16 vCPUs (AMD EPYC, Intel Xeon).", "r²SCAN relaxation, 19 runs (96 to 144 atoms): 70 to 1,527 s each on 8 vCPUs (AMD EPYC, Intel Xeon).", "r²SCAN single point, with a search for lower electronic states, in the DFT code, 2 runs (96 atoms): 284 to 829 s each on 8 vCPUs (AMD EPYC, Intel Xeon).", "PBEsol stresses of the perfect crystal, for its lattice, in the DFT code (6 atoms): 76 s on 16 vCPUs (AMD EPYC).", "PBEsol single point, with a search for lower electronic states, in the DFT code, 2 runs (96 atoms): 199 to 220 s each on 8 vCPUs (AMD EPYC, AMD EPYC 9755).", "RPBE stresses of the perfect crystal, for its lattice, in the DFT code (6 atoms): 59 s on 16 vCPUs (AMD EPYC).", "RPBE single point, with a search for lower electronic states, in the DFT code, 2 runs (96 atoms): 164 to 506 s each on 8 vCPUs (Intel Xeon).", "r²SCAN single point, with a search for lower electronic states, in the DFT code (144 atoms): 31 s on one H200.", "r²SCAN single point, with a search for lower electronic states, in the DFT code, 9 runs (144 atoms): 356 to 1,276 s each on 16 vCPUs (AMD EPYC, AMD EPYC 9755, Intel Xeon).", "PBEsol single point, with a search for lower electronic states, in the DFT code (144 atoms): 194 s on 16 vCPUs (Intel Xeon).", "PBEsol single point, with a search for lower electronic states, in the DFT code (144 atoms): 20 s on one H200.", "RPBE single point, with a search for lower electronic states, in the DFT code (144 atoms): 207 s on 16 vCPUs (AMD EPYC).", "RPBE single point, with a search for lower electronic states, in the DFT code, 2 runs (144 atoms): 18 to 22 s each on one H200.", "r²SCAN single point, with a search for lower electronic states, in the DFT code (144 atoms): 60 s on one H100.", "PBEsol single point, with a search for lower electronic states, in the DFT code, 3 runs (144 atoms): 24 to 32 s each on one H100.", "RPBE single point, with a search for lower electronic states, in the DFT code, 2 runs (144 atoms): 26 to 27 s each on one H100."]}